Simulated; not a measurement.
{"formula": "SrMn2As2", "space_group": "P-3m1", "property": "relaxed structure and ground state", "method": {"name": "vdW-DF3-opt2", "program": "VASP 6.6.1", "in_general": "The crystal is relaxed with density functional theory in VASP, a plane-wave PAW code, using vdW-DF3-opt2, a nonlocal van der Waals functional, with spin. DFT starts from a learned potential's guess (PET-MAD or PET-OMat) where that lies near the starting structure, and from the starting structure too where the guess goes far. A few collinear magnetic orders are tried wherever a moment survives, and the relaxation keeps the starting symmetry unless such an order lowers it. All this is at 0 K, for perfectly ordered crystals, without zero-point energy, spin–orbit coupling or a Hubbard U. VASP gives the energies, forces and stresses, and our own optimiser moves the atoms and the cell, with the stress corrected for the finite cutoff.", "caveats": ["This functional's exchange is a GGA's, which makes a magnetic insulator's gap far too narrow, or closes it. In our test rev-vdW-DF2 gave NiCl₂ 1.0 eV, where HSE06 gave 4.2."]}, "notes": ["This functional's exchange is a GGA's, which makes a magnetic insulator's gap far too narrow, or closes it. In our test rev-vdW-DF2 gave NiCl₂ 1.0 eV, where HSE06 gave 4.2."], "values": {"volume_Å3_per_atom": 21.72, "density_g_per_cm3": 5.31, "formation_energy_eV_per_atom": -0.563, "band_gap_eV": 0.0, "magnetic_order": "antiferromagnetic", "net_spin_moment_μB_per_formula_unit": 0.0, "largest_atomic_spin_moment_μB": 3.42}, "structure": {"cell": {"a": 4.172, "c": 7.206}, "sites": [["Sr", "1a", 0, 0, 0], ["Mn", "2d", "1/3", "2/3", 0.3894], ["As", "2d", "1/3", "2/3", 0.7243]], "relaxed_in": "vdW-DF3-opt2", "starting_structure": "a calculated one from the Materials Project", "before_relaxation": {"space_group": "P-3m1", "cell": {"a": 4.076, "c": 7.351}, "sites": [["Sr", "1a", 0, 0, 0], ["Mn", "2d", "1/3", "2/3", 0.3877], ["As", "2d", "1/3", "2/3", 0.718]]}}, "notes_on_the_results": {"notes": ["Relaxed SrMn₂As₂: space group P-3m1, 5 atoms in the primitive cell, 21.72 Å³ per atom, 5.31 g/cm³", "Neighbours: Sr has 6 As at 3.12 Å [SrAs₆ octahedron, angles 84 to 96°]. Mn has 4 As (1 at 2.41 and 3 at 2.54 Å) and 3 Mn at 2.89 Å [MnAs₄ tetrahedron]. As has 4 Mn (1 at 2.41 and 3 at 2.54 Å) and 3 Sr at 3.12 Å. The shortest Sr–Mn distance is 3.70 Å.", "Formation energy: −0.563 eV per atom, from fcc Sr (space group Fm-3m), antiferromagnetic fcc Mn (space group Fm-3m, not its usual form) and grey As (space group R-3m).", "Magnetism: antiferromagnetic, with no net moment. Spins are opposed in all of the Mn–Mn pairs at 2.89 Å and in none at 4.17 Å. The spins form alternating (001) layers, 1.6 to 5.6 Å apart. The moments within atomic spheres, whose radii are about 0.4 of each atom's shortest bond and so grow with it, are Mn ±3.42 μB.", "This is the lowest state found from 21 collinear starts. On one structure close to the final one, rougher runs with fewer k-points give the states these energies in meV per Mn, by the share of Mn–Mn pairs that are opposed: this order (all at 2.89 Å and all at 6.11 Å), −353; all at 2.89 Å and none at 6.11 Å, −340; 2/3 at 2.89 Å and 2/3 at 6.11 Å, −267; 1/3 at 2.89 Å and 1/3 at 6.11 Å, −139; parallel, 0. With each relaxed and with the full k-points, this state lies 270 meV per Mn below parallel spins. The list leaves out further states, from −33 up.", "Band gap (vdW-DF3-opt2): none, so it is a metal. The density of states at the Fermi level, averaged over about 0.1 eV, is 0.31 per eV per atom."]}, "run_times": {"this_calculation": ["The learned potential PET-OMat, first guess at the structure, which DFT may not use (5 atoms): 8 s on 4 vCPUs (Intel Xeon).", "VASP, vdW-DF3-opt2 single point, 28 runs: from 38 s (5 atoms, 75 k-points, spin-polarised, light settings) to 8.7 min (10 atoms, 144 k-points, spin-polarised, light settings) on 16 vCPUs, summing to 72 min.", "The learned potential PET-OMat, finite-difference Hessian to precondition DFT's relaxation, 6 runs: from 9 s to 11 s (both of those: 5 atoms) on 4 vCPUs (AMD EPYC), summing to 59 s.", "VASP, vdW-DF3-opt2 relaxation, 6 runs (spin-polarised): from 4.3 min (5 atoms, 576 k-points, 3 steps) to 24 min (10 atoms, 120 k-points, 6 steps) on 16 vCPUs, summing to 57 min.", "VASP, vdW-DF3-opt2 single point with band energies (5 atoms, 450 k-points, bands at 173 k-points, spin-polarised): 2.4 min on 16 vCPUs (AMD EPYC).", "Together these used 35 vCPU-hours."]}}